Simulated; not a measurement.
{"formula": "RuSbS", "space_group": "P2_1/c", "property": "refractive index and optical absorption", "method": {"name": "r²SCAN by independent particles, moved to HSE06's gap, without excitons, local fields, phonons or spin–orbit coupling", "program": "dft", "known_error": "In our tests on 54 crystals with direct gaps over 1.2 eV, it missed the refractive index measured below the gap by 3% on average, while Abbe numbers were about a quarter too high, and absorption near the edge was often only half the measured."}, "notes": ["If p, d or f levels of Sb form a band edge, spin–orbit coupling mixes them, which can brighten a weak or forbidden transition, though not one that parity forbids.", "The onsets share the error of HSE06's gap. In our tests on 13 compounds of Ru, Rh or Os without moments, to which it gave under 2.3 eV, HSE06's gap was always wider than the measured one, by 0.35 eV on average.", "Coordinates of k are in the reciprocal axes of the conventional cell."], "caution": "Some of these results are doubtful; see the notes after them.", "structure": {"cell": {"a": 6.221, "b": 6.158, "c": 6.232, "beta": 111.59}, "sites": [["Ru", "4e", 0.204, 0.0124, 0.1974], ["Sb", "4e", 0.3506, 0.6287, 0.1291], ["S", "4e", 0.1471, 0.1321, 0.8204]], "relaxed_in": "r²SCAN", "starting_structure": "a calculated one from the Materials Project"}, "values": {"refractive_index_at_long_wavelengths": 4.03, "electronic_permittivity": 16.2, "refractive_index_at_589_nm": 4.78, "refractive_index_at_589_nm_by_polarisation": {"along b": 4.57, "nearly perpendicular to the ab plane": 4.82, "at 5° from a": 5.0}, "birefringence_at_long_wavelengths": 0.111, "birefringence_at_589_nm": 0.435, "abbe_number": null, "onset_of_direct_absorption_at_1_per_μm_eV": 1.76, "onset_above_band_gap_eV": 0.22, "onset_of_direct_absorption_at_10_per_μm_eV": 1.88, "direct_absorption_at_589_nm_per_μm": 23, "efficiency_of_an_ideal_solar_cell_0.5_μm_thick_by_direct_absorption_percent": 23.9}, "ground_state": {"method": "r²SCAN", "program": "dft", "energy_above_hull_meV_per_atom": 0, "magnetic_order": "none"}, "notes_on_the_results": {"notes": ["Every transition is moved up by 0.46 eV, which makes the least direct gap 1.72 eV, as in HSE06. The band gap in HSE06 is 1.54 eV, and without phonons nothing is absorbed between the two.", "The transition across r²SCAN's least direct gap, at a point near k = (0.42, 0.47, −0.55), is weak: its Kane energy 2|p|²/m is 0.29 eV, as a mean over polarisations. Several states lie at each end, and the Kane energy is summed over those at one end. The first transition at that point whose mean Kane energy is 1 eV or more lies 0.26 eV higher.", "The polarisations' onsets lie close together: their spread, from where one reaches 1 per μm to where all do, is 0.03 eV.", "Up to 9 eV, the mean ε₂, smoothed, has a peak of 23 at 3.7 eV.", "Light of 589 nm lies above the direct gap, so the index there is the real part of a complex one, which we haven't tested and which can change fast with the wavelength. The mean index doesn't rise from 656 nm to 486, where it is 5.37 and 4.83, so it has no Abbe number.", "Sunlight (AM1.5G) offers 27.6 mA/cm² above the band gap of 1.54 eV, of which a film 500 nm thick on a mirror, with no reflection at its front, absorbs 21.0 by direct transitions. With only the radiative loss of a perfect absorber with that gap, a film's efficiency would be 23.9%.", "Spin–orbit coupling, which is left out, narrows the least direct gap by 0.10 eV, and may move the onsets by as much.", "The remaining notes are on the crystal's structure and ground state.", "Without spin–orbit coupling, a narrow gap in r²SCAN of a compound of Sb, Te, Hg or Tl can be too wide as well as too narrow."]}, "run_times": {"this_property": ["HSE06 single point with band energies (12 atoms, 72 k-points, bands at 6 k-points): 46 s on 16 vCPUs (AMD EPYC).", "r²SCAN single point with independent-particle optics, 2 runs (12 atoms, 72 k-points): 18 s (1 k-point for the optics, 37 empty bands) and 7.4 min (65 empty bands) on 4 vCPUs (AMD EPYC).", "Together these used 43 vCPU-minutes."]}}